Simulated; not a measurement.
{"formula": "K3Dy2TmSe6", "space_group": "C2/m", "property": "relaxed structure and formation energy", "method": {"name": "r²SCAN+rVV10", "program": "our DFT code"}, "notes": ["A learned potential took the relaxation's first steps, and DFT finished it. No distortion of lower symmetry was looked for, except any that an order of spins or orbitals brings, so the crystal may be unstable against one.", "The hull is built from a list of measured and predicted phases of these elements, in the same method. Most of those were relaxed by a learned potential and then loosely by DFT, which in a few left the potential's cell as it was.", "A label such as K1 counts that element's sites, in the structure's order.", "The formation energy is relative to bcc K, hcp Dy (taken without spin, though weak 5d moments would lower that metal by about 20 meV per atom in r²SCAN with 4f frozen), hcp Tm (taken without spin, though weak 5d moments would lower that metal by about 25 meV per atom in r²SCAN with 4f frozen) and trigonal Se.", "Our list of phases has no other structure of this formula, so none was compared.", "Dy and Tm are calculated as trivalent, with their 4f electrons held in the core, so those moments and levels are left out. Their PAW files are pslibrary's, regenerated with an added f projector that was set by agreement with VASP.", "Holding 4f in the core leaves false steps in formation energy from one lanthanide to the next. The energy above the hull mostly cancels these steps. A frozen 4f shell overstates the lanthanides' contraction. In our r²SCAN tests against measured cells, insulators' volumes were typically 2% too large with Pr or Nd and 1 to 2% too small with Dy to Tm, against 0.5% too large with Y, La or Lu. Tm's empty 4f level may really lie below the conduction band, and narrow the gap.", "The gap in r²SCAN+rVV10 is usually too narrow, unless a real 4f level lies inside it."], "structure": {"cell": {"a": 7.184, "b": 12.444, "c": 7.92, "beta": 107.6}, "sites": [["K", "2a", 0, 0, 0], ["K", "4g", 0, 0.3326, 0], ["Dy", "4h", 0, 0.1666, 0.5], ["Tm", "2d", 0, 0.5, 0.5], ["Se", "4i", 0.2388, 0, 0.7068], ["Se", "8j", 0.2339, 0.3349, 0.7065]], "relaxed_in": "r²SCAN+rVV10", "before_relaxation": {"source": "a calculated one from the Alexandria database", "space_group": "C2/m", "cell": {"a": 7.268, "b": 12.588, "c": 8.053, "beta": 107.52}, "sites": [["K", "2a", 0, 0, 0], ["K", "4g", 0, 0.3327, 0], ["Dy", "4h", 0, 0.1666, 0.5], ["Tm", "2d", 0, 0.5, 0.5], ["Se", "4i", 0.2378, 0, 0.7044], ["Se", "8j", 0.2333, 0.3348, 0.7043]]}}, "values": {"formation_energy_eV_per_atom": -2.054, "energy_above_hull_meV_per_atom": 0, "band_gap_eV": 2.25, "gap_is_direct": false, "least_direct_gap_eV": 2.77, "density_g_per_cm3": 5.34, "volume_Å3_per_atom": 28.12, "magnetic_order_without_4f_moments": "none", "dimensions_of_bonding": 3, "is_polar": false, "nearest_neighbours_Å": {"Tm–Se": 2.84, "Dy–Se": 2.87, "K–Se": 3.25}, "neighbours": {"K1": "6 Se (4 at 3.25 and 2 at 3.28 Å) [KSe₆ octahedron, angles 78 to 102°]", "K2": "6 Se (2 at 3.25, 2 at 3.26 and 2 at 3.27 Å) [KSe₆ octahedron, angles 78 to 101°]", "Dy": "6 Se at 2.87 Å [DySe₆ octahedron, angles 86 to 93°]", "Tm": "6 Se at 2.84 Å [TmSe₆ octahedron]", "Se1": "1 Tm at 2.84 Å, 2 Dy at 2.87 Å and 3 K (2 at 3.26 and 1 at 3.28 Å)", "Se2": "1 Tm at 2.84 Å, 2 Dy at 2.87 Å and 3 K (2 at 3.25 and 1 at 3.27 Å)"}, "lowest_mixture_of_other_formulas": [{"formula": "KDySe2", "space_group": "R-3m", "share_of_atoms": 0.667, "formation_energy_eV_per_atom": -2.059, "structure_is_by_analogy": true}, {"formula": "KTmSe2", "space_group": "R-3m", "share_of_atoms": 0.333, "formation_energy_eV_per_atom": -2.048, "structure_is_by_analogy": true}], "energy_above_that_mixture_meV_per_atom": 0}, "notes_on_the_results": {"notes": ["Through its 6 Se, Dy shares edges with 3 Dy and 3 Tm. Through its 6 Se, Tm shares edges with 6 Dy. That count leaves out K.", "No moments survive from a start with parallel spins.", "The band gap is indirect, from Γ to the zone-boundary point k = (0.5, 0.5, −0.5). The least direct gap lies at a point near k = (0, 0.85, 0). Here k is in the reciprocal axes of the conventional cell."], "on_the_method": {"known_error": "On compounds with a large volume per atom in our tests, it missed measured formation enthalpies by 0.06 eV per atom and volumes by 1.7% on average. Its competing phases and elements may have used any of our builds. Put on one zero, their energies agreed within 0.13 meV per atom in nine of ten, but about one magnetic run in fifty ended in another state."}}, "run_times": {"relaxation_and_ground_state": ["The learned potential PET-OMat, first guess at the structure, which DFT may not use (12 atoms): 9 s on 4 vCPUs (AMD EPYC).", "Our DFT code, r²SCAN+rVV10 single point (12 atoms, 30 k-points, spin-polarised): 42 s on 4 vCPUs (Intel Xeon).", "Our DFT code, r²SCAN+rVV10 single point (12 atoms, 108 k-points): 8 s on 16 vCPUs (Intel Xeon).", "Our DFT code, r²SCAN+rVV10 relaxation (12 atoms, 30 k-points, 5 steps): 13 s on 16 vCPUs (Intel Xeon).", "Our DFT code, r²SCAN+rVV10 single point with band energies, 3 runs (12 atoms, 30 k-points): from 9 s (bands at 47 k-points) to 12 s (bands at 45 k-points) on 16 vCPUs (Intel Xeon), summing to 33 s.", "Together these used 18 vCPU-minutes."]}}